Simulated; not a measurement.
{"formula": "AgVO2(IO3)2", "space_group": "Pccn", "property": "the band gap in LAK, TASK, mTASK or HLE17, semilocal stand-ins for a hybrid", "method": {"name": "a meta-GGA made for gaps, starting from the crystal as relaxed in r²SCAN", "program": "VASP 6.6.1", "settings": {"functional": "mTASK"}, "run_in": "mTASK", "in_general": "Each meta-GGA is self-consistent on the ground state's structure and magnetic order, without spin–orbit coupling. Against measured gaps, our mean signed errors for s–p semiconductors and for insulators over 4.5 eV were: TASK +0.1 and −0.5 eV, mTASK +0.4 and +0.5, LAK −0.2 and −2.4, HLE17 −0.3 and −1.7, and r²SCAN −0.6 and −2.5. All were low for oxides with empty d shells, and TASK averaged −0.7 in oxides and fluorides. VASP gives the levels, and our own scripts find the band edges. Any check in GPAW calls Libxc through a wrapper of our own for LAK and HLE17, and makes some of its PAW files afresh."}, "values": {"band_gap_in_mTASK_in_eV": 1.64, "excess_of_the_least_direct_gap_over_the_band_gap_in_mTASK_in_eV": 0}, "structure": {"cell": {"a": 10.695, "b": 17.814, "c": 14.133}, "sites": [["Ag", "8e", 0.2381, 0.1403, 0.2413], ["Ag", "8e", 0.248, 0.1347, 0.0129], ["V", "8e", 0.2312, 0.6072, 0.2371], ["V", "8e", 0.2356, 0.612, 0.9928], ["I", "8e", -0.0022, 0.5121, 0.3775], ["I", "8e", 0.0093, 0.2155, 0.6234], ["I", "8e", 0.0185, 0.7064, 0.6239], ["I", "8e", 0.0432, 0.0179, 0.375], ["O", "8e", 0.069, 0.1197, 0.6214], ["O", "8e", 0.0813, 0.1013, 0.1203], ["O", "8e", 0.1004, 0.1347, 0.8806], ["O", "8e", 0.1092, 0.1109, 0.3804], ["O", "8e", 0.1057, 0.2442, 0.7253], ["O", "8e", 0.1088, 0.6635, 0.7229], ["O", "8e", 0.1068, 0.2499, 0.0267], ["O", "8e", 0.1065, 0.5316, 0.276], ["O", "8e", 0.1142, 0.5242, 0.4723], ["O", "8e", 0.1218, 0.6724, 0.528], ["O", "8e", 0.1233, 0.6685, 0.0211], ["O", "8e", 0.1324, 0.5203, 0.9779], ["O", "8e", 0.1384, 0.5135, 0.776], ["O", "8e", 0.1386, 0.6764, 0.2225], ["O", "8e", 0.2431, 0.6266, 0.8747], ["O", "8e", 0.2469, 0.5698, 0.1261]], "relaxed_in": "r²SCAN", "starting_structure": "a measured one from the Crystallography Open Database"}, "notes_on_the_results": {"notes": ["Band gap in mTASK, by VASP, on the structure that r²SCAN gave: 1.64 eV, direct, at Γ.", "Band gap in r²SCAN itself, by our DFT code in the ground state: 1.48 eV, direct, at Γ."]}, "run_times": {"this_calculation": ["VASP, mTASK ground state and band-edge search (192 atoms, 4 k-points): 10 h on 60 vCPUs (Intel Xeon)."]}}